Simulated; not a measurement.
{"series": "surface segregation, as the crystal changes (dopant: Be; its sublattice: cation sites; face: (10-10); cover: none)", "what_changes": "the crystal", "about": "These values are gathered from the members' own records, and the series may have further members that aren't given here. A pair of members is compared in the methods that have both. The methods disagree on it if two put it in opposite orders, each by more than any stated margin, and it's otherwise too close to tell if one is within that margin. Signs are counted likewise. A percentage is null where the mean size is within the margin. Agreement between methods doesn't show that they're right.", "quantities": [{"quantity": "the segregation energy from a deep layer to the lowest site in the outermost layer of the atoms that it replaces, with any cover left in place, in eV", "methods_and_checks": ["Plane-wave PAW DFT on slabs in the DFT code, with no zero-point terms. The structures were relaxed with r²SCAN+rVV10, and any other method is a single point on those. This sort of step missed our check against measurements. Against 6 measured segregation enthalpies on Si(001) and Ge(001), r²SCAN+rVV10 was off by 0.29 eV on average (53% of their mean size), and too low in 4. On the same structures the error was 0.30 eV (53%) in HSE06-D3(BJ), 0.26 eV (47%) in rev-vdW-DF2, 0.28 eV (51%) in RPBE. Of 9 differences over 0.3 eV between those cases, r²SCAN+rVV10 had the right sign in 8, and was off by 0.39 eV (72%) on average. The references are all one laboratory's, from growth that may not have reached equilibrium, and no compound was checked. RPBE has no dispersion term, so can put a state that dispersion binds, as it does a large adsorbed molecule, far too high. The methods' agreement is therefore also counted without it. "], "members": [{"member": "AlN", "note": "Its own record lists a doubt.", "r²SCAN+rVV10": -2.17, "HSE06-D3(BJ)": -2.66, "rev-vdW-DF2": -1.76, "RPBE": -1.85}, {"member": "GaN", "note": "Its own record lists a doubt.", "r²SCAN+rVV10": -1.57, "HSE06-D3(BJ)": -2.06, "rev-vdW-DF2": -1.2, "RPBE": -1.27}, {"member": "InN", "note": "Its own record lists a doubt. On a finer k-mesh, r²SCAN+rVV10 gives -1.9 eV.", "r²SCAN+rVV10": -1.92, "HSE06-D3(BJ)": -2.42, "rev-vdW-DF2": -1.48, "RPBE": -1.6}], "agreement": {"margin": 0.03, "all methods but RPBE": {"on_each_member's_sign": {"agree": 3, "disagree": 0}, "on_each_pair's_order": {"agree": 3, "disagree": 0}}, "all methods": {"on_each_member's_sign": {"agree": 3, "disagree": 0}, "on_each_pair's_order": {"agree": 3, "disagree": 0}}, "HSE06-D3(BJ) against r²SCAN+rVV10": {"on_each_member's_sign": {"agree": 3, "disagree": 0}, "on_each_pair's_order": {"agree": 3, "disagree": 0}, "mean_difference": -0.493, "mean_absolute_difference_as_percent_of_the_mean_size": 26.1, "mean_absolute_difference_in_changes_between_members_as_percent_of_their_mean_size": 1.7}, "rev-vdW-DF2 against r²SCAN+rVV10": {"on_each_member's_sign": {"agree": 3, "disagree": 0}, "on_each_pair's_order": {"agree": 3, "disagree": 0}, "mean_difference": 0.407, "mean_absolute_difference_as_percent_of_the_mean_size": 21.6, "mean_absolute_difference_in_changes_between_members_as_percent_of_their_mean_size": 11.7}, "RPBE against r²SCAN+rVV10": {"on_each_member's_sign": {"agree": 3, "disagree": 0}, "on_each_pair's_order": {"agree": 3, "disagree": 0}, "mean_difference": 0.313, "mean_absolute_difference_as_percent_of_the_mean_size": 16.6, "mean_absolute_difference_in_changes_between_members_as_percent_of_their_mean_size": 3.3}}}, {"quantity": "the segregation energy from a deep layer to the lowest site in the second outermost layer of the atoms that it replaces, with any cover left in place, in eV", "methods_and_checks": ["Plane-wave PAW DFT on slabs in the DFT code, with no zero-point terms. The structures were relaxed with r²SCAN+rVV10, and any other method is a single point on those. This sort of step missed our check against measurements. Against 6 measured segregation enthalpies on Si(001) and Ge(001), r²SCAN+rVV10 was off by 0.29 eV on average (53% of their mean size), and too low in 4. On the same structures the error was 0.30 eV (53%) in HSE06-D3(BJ), 0.26 eV (47%) in rev-vdW-DF2, 0.28 eV (51%) in RPBE. Of 9 differences over 0.3 eV between those cases, r²SCAN+rVV10 had the right sign in 8, and was off by 0.39 eV (72%) on average. The references are all one laboratory's, from growth that may not have reached equilibrium, and no compound was checked. RPBE has no dispersion term, so can put a state that dispersion binds, as it does a large adsorbed molecule, far too high. The methods' agreement is therefore also counted without it. "], "members": [{"member": "AlN", "note": "Its own record lists a doubt.", "r²SCAN+rVV10": -0.51, "HSE06-D3(BJ)": -0.82, "rev-vdW-DF2": -0.35, "RPBE": -0.4}, {"member": "GaN", "note": "Its own record lists a doubt.", "r²SCAN+rVV10": -0.35, "HSE06-D3(BJ)": -0.78, "rev-vdW-DF2": -0.19, "RPBE": -0.22}, {"member": "InN", "note": "Its own record lists a doubt. On a finer k-mesh, r²SCAN+rVV10 gives -0.76 eV.", "r²SCAN+rVV10": -0.78, "HSE06-D3(BJ)": -1.19, "rev-vdW-DF2": -0.53, "RPBE": -0.57}], "agreement": {"margin": 0.03, "all methods but RPBE": {"on_each_member's_sign": {"agree": 3, "disagree": 0}, "on_each_pair's_order": {"agree": 3, "disagree": 0}}, "all methods": {"on_each_member's_sign": {"agree": 3, "disagree": 0}, "on_each_pair's_order": {"agree": 3, "disagree": 0}}, "HSE06-D3(BJ) against r²SCAN+rVV10": {"on_each_member's_sign": {"agree": 3, "disagree": 0}, "on_each_pair's_order": {"agree": 3, "disagree": 0}, "mean_difference": -0.383, "mean_absolute_difference_as_percent_of_the_mean_size": 70.1, "mean_absolute_difference_in_changes_between_members_as_percent_of_their_mean_size": 27.9}, "rev-vdW-DF2 against r²SCAN+rVV10": {"on_each_member's_sign": {"agree": 3, "disagree": 0}, "on_each_pair's_order": {"agree": 3, "disagree": 0}, "mean_difference": 0.19, "mean_absolute_difference_as_percent_of_the_mean_size": 34.8, "mean_absolute_difference_in_changes_between_members_as_percent_of_their_mean_size": 20.9}, "RPBE against r²SCAN+rVV10": {"on_each_member's_sign": {"agree": 3, "disagree": 0}, "on_each_pair's_order": {"agree": 3, "disagree": 0}, "mean_difference": 0.15, "mean_absolute_difference_as_percent_of_the_mean_size": 27.4, "mean_absolute_difference_in_changes_between_members_as_percent_of_their_mean_size": 23.3}}}]}